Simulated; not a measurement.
{"formula": "Cs4Rb3NaBr8", "space_group": "R-3m", "property": "band gap", "method": {"name": "HSE06, without phonons or spin–orbit coupling, but for the values that name the coupling", "program": "dft"}, "notes": ["Whether the gap is direct is left open, since the calculated cell is nearly 4 copies of a smaller one, whose bands it folds together.", "The change that spin–orbit coupling makes to the gap is from HSE06 made self-consistent with it."], "values": {"band_gap_eV": 5.37, "gap_type": null, "least_direct_gap_eV": null, "band_gap_with_spin_orbit_eV": 5.2}, "structure": {"cell": {"a": 9.747, "c": 24.264}, "sites": [["Cs", "3a", 0, 0, 0], ["Cs", "9e", 0.5, 0, 0], ["Rb", "9d", 0.5, 0, 0.5], ["Na", "3b", 0, 0, 0.5], ["Br", "6c", 0, 0, 0.2444], ["Br", "18h", 0.158, 0.842, 0.5739]], "relaxed_in": "r²SCAN+rVV10", "starting_structure": "a calculated one from the Alexandria database"}, "ground_state": {"method": "r²SCAN+rVV10", "program": "dft", "energy_above_hull_meV_per_atom": 48, "band_gap_eV": 4.7, "magnetic_order": "none"}, "notes_on_the_results": {"on_the_method": {"known_error": "In our tests on ten ionic halides to which it gave 4 to 6 eV, HSE06 was 1.1 to 2.6 eV narrower than the measured band gap."}}, "run_times": {"this_property": ["HSE06 single point (16 atoms, 2×2×2 k-mesh): 6 s on 16 vCPUs (AMD EPYC).", "r²SCAN+SOC single point with band energies (16 atoms, 2×2×2 k-mesh, with a search for the band edges over many further k-points): 6 s on 16 vCPUs (AMD EPYC).", "HSE06 single point with band energies (16 atoms, 9 k-points, bands at 3 k-points): 18 s on 16 vCPUs (Intel Xeon).", "HSE06+SOC single point (16 atoms, 9 k-points): 32 s on 16 vCPUs (AMD EPYC).", "r²SCAN single point, 2 runs (16 atoms): 9 s (16 k-points) and 18 s (4×4×4 k-mesh) on 4 vCPUs (AMD EPYC).", "r²SCAN single point with band energies (16 atoms, 16 k-points, bands at 26 k-points): 21 s on 16 vCPUs (AMD EPYC).", "r²SCAN single point with band energies (16 atoms, 16 k-points, bands at 4 k-points): 16 s on 4 vCPUs (Intel Xeon).", "Together these used 25 vCPU-minutes."]}}